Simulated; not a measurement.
{"formula": "FrZnGaF6", "space_group": "Imma", "property": "refractive index and optical absorption", "method": {"name": "r²SCAN by independent particles, moved to HSE06's gap, without excitons, local fields, phonons or spin–orbit coupling", "program": "dft", "known_error": "In our tests on 54 crystals with direct gaps over 1.2 eV, it missed the refractive index measured below the gap by 3% on average, while Abbe numbers were about a quarter too high, and absorption near the edge was often only half the measured."}, "notes": ["The onsets rest on HSE06's gap, which is too narrow in such halides, and leave out excitons, which lower a real edge and so take back part of that error. In our tests on five, that gap lay from 1.5 eV under the measured edge of absorption to 0.3 above it.", "The remaining notes are on the crystal's structure and ground state.", "Nearly all the compounds of Fr from which the hull is built are copies of like elements' compounds, so a missing competing phase is likelier than usual.", "The gap of a halide in r²SCAN is typically 25 to 35% too narrow, by our tests."], "structure": {"cell": {"a": 7.298, "b": 7.343, "c": 10.382}, "sites": [["Fr", "4e", 0, 0.25, 0.6231], ["Zn", "4c", 0.25, 0.25, 0.25], ["Ga", "4a", 0, 0, 0], ["F", "4e", 0, 0.25, 0.3225], ["F", "4e", 0, 0.25, 0.9422], ["F", "16j", 0.1835, 0.0479, 0.1215]], "relaxed_in": "r²SCAN", "starting_structure": "a guess, made by putting other elements into another crystal's structure, with its cell estimated from like compounds, by learned potentials and a fit to DFT's volumes"}, "values": {"refractive_index_at_long_wavelengths": 1.5, "electronic_permittivity": 2.25, "refractive_index_at_589_nm": 1.51, "birefringence_at_long_wavelengths": 0.005, "birefringence_at_589_nm": 0.005, "abbe_number": 93, "onset_of_direct_absorption_at_1_per_μm_eV": 7.98, "onset_above_band_gap_eV": 1.62, "onset_of_direct_absorption_at_10_per_μm_eV": 8.57, "direct_absorption_at_589_nm_per_μm": 0, "efficiency_of_an_ideal_solar_cell_0.5_μm_thick_by_direct_absorption_percent": 0.0}, "ground_state": {"method": "r²SCAN", "program": "dft", "energy_above_hull_meV_per_atom": 0, "magnetic_order": "none"}, "notes_on_the_results": {"notes": ["Every transition is moved up by 1.67 eV, which makes the least direct gap 6.36 eV, as in HSE06. That is also its band gap.", "The transition across r²SCAN's least direct gap, at Γ, is forbidden or nearly so: its Kane energy 2|p|²/m is under 0.01 eV. The first transition at that point whose mean Kane energy is 1 eV or more lies 1.71 eV higher.", "Direct absorption that is under 1 per μm, but can still matter in a thick piece, begins at the least direct gap of 6.36 eV.", "Some polarisation reaches 1 per μm at 7.93 eV, and at 8.05 eV all of them do, a spread of 0.11 eV. By axis, it is first reached at 8.05 eV along a, 7.93 eV along b and 7.98 eV along c.", "Up to 13 eV, the mean ε₂, smoothed by 0.1 eV, has a peak of 1.4 at 11.9 eV."]}, "run_times": {"this_property": ["HSE06 single point with band energies (18 atoms, 3×3×3 k-mesh, bands at 2 k-points): 33 s on 32 vCPUs (Intel Xeon).", "r²SCAN single point with independent-particle optics, 2 runs (18 atoms, 72 k-points): 52 s (1 k-point for the optics, 36 empty bands) and 10 min (58 empty bands, k·p interpolation between the k-points) on 4 vCPUs (Intel Xeon).", "Together these used 62 vCPU-minutes."]}}